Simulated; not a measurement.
{"step": "Zn(C2H5)(dmap)* → Zn(C2H5)* + dmap*", "abbreviations": {"dmap": "1-dimethylamino-2-propoxide, C5H12NO"}, "face": "Ni(111)", "about": "Part of a network of reactions for the thermal atomic layer deposition of Ni on itself. The slab was cut from the crystal at rev-vdW-DF2's lattice (a = 3.497 Å), and is 6.1 Å thick, with its lowest 50% of atoms held. It's a magnet in rev-vdW-DF2, with up to 0.7 μB on an atom, and the learned potentials that proposed its structures take no spin. In rev-vdW-DF2's tests of this slab with Cl, CO and an adatom, a finer k-mesh than the energies' moved an energy of adsorption by up to 0.01 eV (0.8%), a wider cell (where the site was the same) by 0.007 eV (0.4%), and more held layers by 0.01 eV (0.6%), where the percentages are of those energies' mean size. r²SCAN+rVV10 makes the clean slab a stronger magnet than rev-vdW-DF2 does (0.81 μB an atom against 0.65), and can stand apart on it: counted from CH₄ and H₂, it puts a C atom 0.48 eV higher, against at most 0.13 on the pure metals without spin.", "method": "Plane-wave PAW DFT in our DFT code. rev-vdW-DF2 made the structures and vibrations, from starts that learned potentials proposed, and r²SCAN+rVV10, optB88-vdW and RPBE are single points on those structures. optB88-vdW is close kin to rev-vdW-DF2, so their agreement shows little, and RPBE has no dispersion, so it binds large fragments too weakly. A star marks what is adsorbed. Each fragment is alone in its cell on a clean face, where a film that grows is crowded and rough. Energies are electronic, with no zero-point energy unless they say so. The slab is Ni100, with its lowest 50 atoms held, in a cell of 1.32 nm² by 25 Å, with a dipole correction. Its k-mesh is 2×2 shifted for structures and 2×2 shifted for energies, which are extrapolated from a Gaussian smearing of 0.2 eV. Each energy had a search for lower electronic states. rev-vdW-DF2's also tested for a magnet, and the other methods have spin only where it found one. Wavenumbers are with the slab held still, so by the reduced mass the stretch of a bond to one of its atoms is too low, by up to about half where that atom is much the lighter. Reactants and products are each at their lowest found, and apart, from runs that aren't among those timed here. Free molecules and solids were relaxed in rev-vdW-DF2 too, in cells and meshes of their own, and each method has one cutoff for them and the slab. Atoms count as bonded within 1.22 times the sum of their covalent radii plus 0.1 Å, and hollows of different stacking aren't told apart.", "search": "The learned potential PET-MAD began 32 scans, and refined the lowest, which it also tried at 24 other places. Another learned potential climbed from 32 copies of the lowest tops. DFT tried 3 of the lowest paths, and a lower one may exist. Moves between sites and conformers are taken to be faster than the step. One calculator jumped between all these structures, which is the likely cause of any warning on its trajectory's energy.", "known_errors": ["Against 15 barriers of small molecules on Ru, Rh, Ir and NiAl, derived from measurements (three are those of functionals that match molecular beams, one of them RPBE), the mean absolute error was 0.41 eV (46% of the mean size) in rev-vdW-DF2, 0.50 (55%) in r²SCAN+rVV10, 0.35 (39%) in optB88-vdW and 0.16 (18%) in RPBE. On average rev-vdW-DF2 put the 7 from the gas 0.56 eV (77%) too low, the 5 splittings on the surface 0.29 eV (31%) too low and the 3 recombinations 0.28 eV (22%) too high. In rev-vdW-DF2, 29 differences between them of over 0.2 eV (0.87 on average) were 58% off, and 86% had the right sign. So rev-vdW-DF2 missed our pass mark (0.2 eV and 25%, with differences under 50% off and 85% right in sign). RPBE met it. Trends between faces are barely tested. No measured case had a halogen, a precursor or a large ligand, or was on Mo or a silicide.", "In all 26 whole reactions that were checked against tabulated enthalpies (of metal halides, carbonyls and RuO₄), all four methods put the way from the gaseous precursor to the film too far uphill, by a mean 1.6 to 1.9 eV a molecule (47% to 57% of the mean size). Their spread doesn't show this error, and how it's shared among the steps is unknown.", "A random 162 steps were searched again on PET-MAD alone, about three times as hard and from another seed. In rev-vdW-DF2 its top was over 0.1 eV lower (about 14% of a typical barrier) in 24, and that much higher in 11. Only 10 of the lower ones were converged saddles that lead to the products, and those were at most 0.5 eV lower.", "As a test of the program alone, VASP made r²SCAN+rVV10 single points on the same structures for 1099 steps of smaller fragments without spin. Its barriers differed from our DFT code's by a mean 0.004 eV (0.6% of their mean size), and by at most 0.03."], "outcome": "The top is a saddle that was converged on DFT's forces, with a negative curvature along its mode. DFT relaxations from its two sides gave the structures before and after it. Those could stop at 0.05 eV/Å, so either may be a shelf and no true minimum.", "top_above_the_reactants_eV": {"rev-vdW-DF2": 0.23, "r²SCAN+rVV10": 0.29, "optB88-vdW": 0.21, "RPBE": 0.07, "range": "0.22 eV, 110% of their mean size (0.08 eV without RPBE)"}, "top_above_the_free_molecule_eV": {"rev-vdW-DF2": -2.08, "r²SCAN+rVV10": -2.54, "optB88-vdW": -2.24, "RPBE": -0.24, "range": "2.30 eV, 130% of their mean size (0.46 eV without RPBE)", "signs": "agree"}, "reaction_energy_eV": {"rev-vdW-DF2": -0.35, "r²SCAN+rVV10": -0.39, "optB88-vdW": -0.34, "RPBE": -0.37, "range": "0.05 eV, 14% of their mean size (0.05 eV without RPBE)", "signs": "agree"}, "rates": {"about": "By transition-state theory, at kT/h over the highest in free energy of the top and the two sides, with no tunnelling, diffusion or count of equivalent paths. Where two fragments meet, a constant is per site, and is to be multiplied by both coverages. The adsorbate's atoms vibrate harmonically on a rigid slab, with imaginary modes and those under 50 cm⁻¹ raised to that, which understates the entropy of what is loosely bound.", "°C": [200, 300, 400], "forward": {"rev-vdW-DF2_zero_point_change_to_the_top_eV": -0.02, "rev-vdW-DF2_prefactor_over_the_top_at_300_°C_per_s": "7.2e+12", "log10_rate_constant_per_s": {"rev-vdW-DF2": [10.6, 11.0, 11.3], "r²SCAN+rVV10": [10.0, 10.5, 10.9], "optB88-vdW": [10.8, 11.2, 11.5], "RPBE": [12.3, 12.4, 12.5], "range": [2.3, 1.9, 1.6], "range_without_RPBE": [0.8, 0.7, 0.6]}}, "backward": {"rev-vdW-DF2_zero_point_change_to_the_top_eV": -0.02, "rev-vdW-DF2_prefactor_over_the_top_at_300_°C_per_s": "2.4e+12", "log10_rate_constant_per_s": {"rev-vdW-DF2": [6.4, 7.5, 8.2], "r²SCAN+rVV10": [5.4, 6.6, 7.5], "optB88-vdW": [6.7, 7.7, 8.4], "RPBE": [7.9, 8.7, 9.2], "range": [2.5, 2.1, 1.7], "range_without_RPBE": [1.3, 1.1, 0.9]}}, "from_the_gas": {"about": "Of an ideal gas that is trapped at every collision, and then either leaves or takes this step, on 15 sites a nm².", "collisions_per_site_and_s_at_10_Pa": [5800.0, 5200.0, 4800.0], "log10_chance_per_collision": {"rev-vdW-DF2": [0.0, 0.0, 0.0], "r²SCAN+rVV10": [0.0, 0.0, 0.0], "optB88-vdW": [0.0, 0.0, 0.0], "RPBE": [-4.0, -4.3, -4.5], "range": [4.0, 4.3, 4.5], "range_without_RPBE": [0.0, 0.0, 0.0]}}}, "in_rev-vdW-DF2": {"apart": {"Zn(C2H5)(dmap)*": "Zn to 3 Ni; O to 3 Ni", "Zn(C2H5)*": "Zn to 3 Ni", "dmap*": "O to 3 Ni; N to 1 Ni"}, "along_the_path": {"before": {"eV_against_the_top_on_the_structures_mesh": -0.16, "parting_Zn1–N19_Å": 2.27, "bonded": "Zn to 3 Ni; O to 3 Ni"}, "top": {"eV_against_the_top_on_the_structures_mesh": 0.0, "parting_Zn1–N19_Å": 2.77, "bonded": "Zn to 3 Ni; O to 3 Ni"}, "after": {"eV_against_the_top_on_the_structures_mesh": -0.7, "parting_Zn1–N19_Å": 5.15, "bonded": "Zn to 3 Ni; O to 3 Ni; N to 1 Ni"}}, "at_the_top": {"bonds_to_the_slab_Å": {"Zn1–Ni(s)": [2.41, 2.49, 2.82], "O15–Ni(s)": [1.95, 1.95, 1.97]}, "own_bonds_Å": {"Zn1–C2": 2.0, "C2–C5": 1.53, "C9–C13": 1.52, "C13–O15": 1.46, "C13–C16": 1.53, "C16–N19": 1.47, "N19–C20": 1.47, "N19–C24": 1.47}, "bader_charge_e": -0.23, "bader_charges_e": {"Zn1": 0.55, "C2": -0.25, "C5": 0.03, "C9": 0.01, "C13": 0.45, "O15": -1.03, "C16": 0.31, "N19": -0.94, "C20": 0.32, "C24": 0.3}, "work_function_eV": {"clean": 5.34, "with_it": 4.27}, "d_band_centre_of_the_bonded_atoms_when_clean_eV": -1.46, "moment_of_the_cell_μB": {"clean": 64.57, "with_it": 64.01}, "largest_move_of_a_slab_atom_Å": 0.1, "wavenumbers_cm-1": "39i 45 59 60 67 67 80 95 127 136 149 176 200 217 225 229 252 259 285 333 355 410 424 456 464 529 541 602 818 828 883 898 904 923 984 1000 1019 1031 1069 1082 1098 1111 1142 1168 1201 1226 1263 1280 1306 1349 1351 1366 1390 1394 1401 1419 1422 1427 1431 1432 1435 1440 1453 1453 2823 2847 2855 2861 2903 2917 2922 2938 2947 2967 2970 2993 2994 3003 3009 3026 3054", "structure_Å": "Zn1 0.00 0.00 2.07; C2 -0.80 1.09 3.55; H3 -0.57 0.65 4.53; H4 -1.89 0.98 3.39; C5 -0.39 2.56 3.49; H6 -0.62 3.01 2.51; H7 -0.91 3.16 4.25; H8 0.70 2.70 3.65; C9 3.00 -5.11 3.23; H10 4.04 -4.97 2.91; H11 2.99 -5.19 4.33; H12 2.62 -6.05 2.81; C13 2.14 -3.94 2.78; H14 1.10 -4.08 3.11; O15 2.09 -3.94 1.33; C16 2.71 -2.60 3.28; H17 3.42 -2.24 2.51; H18 3.31 -2.80 4.20; N19 1.75 -1.53 3.58; C20 0.91 -1.92 4.72; H21 1.54 -2.20 5.60; H22 0.27 -1.08 5.01; H23 0.27 -2.77 4.46; C24 2.53 -0.32 3.92; H25 1.85 0.49 4.19; H26 3.22 -0.51 4.77; H27 3.12 -0.02 3.05; Ni(s) 0.85 1.04 -0.02; Ni(s) -0.41 -1.11 -0.02; Ni(s) -1.63 1.02 0.00; Ni(s) 3.37 -3.22 0.04; Ni(s) 0.78 -3.22 0.06; Ni(s) 2.07 -5.45 0.06"}}, "notes": ["Whatever has over nine atoms other than H is in a wider cell than the rest. Each energy is taken against its own cell's clean slab.", "No barrier was sought between the gas and its adsorbed state."], "run_times": ["a search for a fragment's poses with the learned potential PET-MAD (127 atoms): 1,354 s on 16 vCPUs (AMD EPYC).", "a search for a step's saddles with the learned potential PET-MAD (127 atoms): 4,872 s on 16 vCPUs (Intel Xeon).", "rev-vdW-DF2 search for a saddle and its ends in our DFT code, with the learned potential PET-MAD choosing the steps, 2 runs (127 atoms): 485 to 4,303 s each on 16 vCPUs (AMD EPYC).", "rev-vdW-DF2 relaxation of a slab in our DFT code (100 atoms): 535 s on 16 vCPUs (Intel Xeon).", "rev-vdW-DF2 single point on a slab in our DFT code, with a search for lower electronic states, 3 runs (100 to 127 atoms): 339 to 577 s each on 16 vCPUs (AMD EPYC, Intel Xeon).", "r²SCAN+rVV10 single point on a slab in our DFT code, with a search for lower electronic states, 2 runs (100 to 127 atoms): 732 to 2,195 s each on 16 vCPUs (Intel Xeon).", "optB88-vdW single point on a slab in our DFT code, with a search for lower electronic states, 2 runs (100 to 127 atoms): 248 to 526 s each on 16 vCPUs (AMD EPYC, Intel Xeon).", "RPBE single point on a slab in our DFT code, with a search for lower electronic states, 2 runs (100 to 127 atoms): 389 to 410 s each on 16 vCPUs (AMD EPYC, Intel Xeon).", "searches for saddles and their ends with a learned potential, and not DFT (127 atoms): 24 s on one shared H100.", "rev-vdW-DF2 force constants of an adsorbate by finite differences in our DFT code, 5 runs (127 atoms): 1,413 to 2,589 s each on 16 vCPUs (AMD EPYC, Intel Xeon)."]}